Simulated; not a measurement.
{"series": "Bi through openings in monolayer 1H-WSe₂", "what_changes": "the opening", "about": "These values are gathered from the members' own records, and the series may have further members that aren't given here. A pair of members is compared in the methods that have both. The methods disagree on it if two put it in opposite orders, each by more than any stated margin, and it's otherwise too close to tell if one is within that margin. Signs are counted likewise. A percentage is null where the mean size is within the margin. Agreement between methods doesn't show that they're right.", "quantities": [{"quantity": "the barrier for one neutral atom to pass through, from where it lands on the upper face (0 where it falls into the opening; a low one can hide a deep trap, as it leaves out the energy to get away), in eV", "methods_and_checks": ["Plane-wave PAW DFT in our DFT code, on a neutral, free-standing sheet. r²SCAN+rVV10 (in TaS₂ and NbS₂, rev-vdW-DF2) relaxed the minima and paths, which the learned potential PET-MAD-S 1.6 proposed, and the other functionals are single points at its structures. The barriers are unchecked, as we found no measured one for a metal's passage through a known opening. Against related measurements, mostly on supported sheets or bulk crystals, r²SCAN+rVV10 missed two of our marks. Taking a top under the free atom's energy plus 0.3 eV as passable, it gave 4 of 5 reported outcomes (3 of them inferred with DFT's help), but not the only one that was blocked, Au at bilayer silica. For K on graphene it gave a binding 46% (0.46 eV) stronger, and a height just over 7% lower, than those on graphite, against marks of 25% and 7%. It met our marks on 6 bond lengths in graphene's holes (1.2% off on average; 4 are EXAFS fits of N-doped carbon powders) and on adatoms' sites and magnetism (5 of 6 right, but not Co's site). The search can miss a lower path or minimum. A second one, with other random starts and twice the effort, moved 5 of 58 random cases' barriers by over 0.1 eV: one down by 0.4 eV (53%), and four up by 8 to 14%. Another learned potential led DFT to a barrier over 0.1 eV lower in 2 of 27 (by 4 to 5%), and to such a deeper minimum in 1 of 28 (by 7% of its binding). Cells about twice as large moved 10 barriers by 0.05 eV on average (1.5% of their mean, but 45% of the smallest), and their binding energies by up to 7%, though the cases that depend most on the k-mesh weren't among them. In 4 cases VASP, on the same structures, differed by up to 0.02 eV in the barrier (at most 8%) and up to 0.13 eV in the binding energy (29% of that one)."], "members": [{"member": "O in place of one Se of the upper face", "note": "In r²SCAN+rVV10 the cell's moment is 3 μB at the upper landing and 1 at the top, so the barrier assumes that the spin changes freely on the way.", "r²SCAN+rVV10": 6.29, "HSE06+rVV10": 5.77, "rev-vdW-DF2": 5.9, "RPBE": 6.47}, {"member": "no defect", "note": "In r²SCAN+rVV10 the cell's moment is 3 μB at the upper landing and 1 at the top, so the barrier assumes that the spin changes freely on the way.", "r²SCAN+rVV10": 6.73, "HSE06+rVV10": 6.24, "rev-vdW-DF2": 6.29, "RPBE": 7.09}, {"member": "one Se vacancy in the upper face", "r²SCAN+rVV10": 7.69, "HSE06+rVV10": 7.68, "rev-vdW-DF2": 7.41, "RPBE": 7.4}, {"member": "one W vacancy", "note": "A trap lies on the path, out of which the atom has to climb about 2.5 eV in r²SCAN+rVV10, more than the barrier from above. On the way from below the atom meets a trap, out of which it has to climb about 2.4 eV in r²SCAN+rVV10, more than the barrier from that side. In r²SCAN+rVV10 the cell's moment is 3 μB at the upper landing and 1 at the top, so the barrier assumes that the spin changes freely on the way. In r²SCAN+rVV10 the opening holds the atom 2.8 eV more tightly than the perfect sheet does, so getting away costs more than passing.", "r²SCAN+rVV10": 1.39, "HSE06+rVV10": 1.3, "rev-vdW-DF2": 1.24, "RPBE": 1.44}, {"member": "two Se vacancies, one in each face and as close as they can be", "r²SCAN+rVV10": 3.0, "HSE06+rVV10": 2.86, "rev-vdW-DF2": 3.05, "RPBE": 3.18}, {"member": "two neighbouring Se vacancies in the upper face", "r²SCAN+rVV10": 6.68, "HSE06+rVV10": 6.86, "rev-vdW-DF2": 6.4, "RPBE": 6.33}, {"member": "a vacancy of one W and three of its Se neighbours (cut from the upper face)", "note": "In r²SCAN+rVV10 the opening holds the atom 2.1 eV more tightly than the perfect sheet does, so getting away costs more than passing.", "r²SCAN+rVV10": 1.45, "HSE06+rVV10": 1.48, "rev-vdW-DF2": 1.33, "RPBE": 1.23}, {"member": "two neighbouring empty Se columns", "note": "In r²SCAN+rVV10 the opening holds the atom 2.5 eV more tightly than the perfect sheet does, so getting away costs more than passing.", "r²SCAN+rVV10": 2.25, "HSE06+rVV10": 1.9, "rev-vdW-DF2": 2.43, "RPBE": 2.7}, {"member": "a vacancy of one W and all its six Se neighbours", "note": "From above the atom relaxes as far as it does from below, so no barrier was found on the way in. What holds it back is the depth of its minimum. In r²SCAN+rVV10 the opening holds the atom 5.6 eV more tightly than the perfect sheet does, so getting away costs more than passing. ", "r²SCAN+rVV10": 0.0}], "agreement": {"margin": 0.1, "all methods": {"on_each_member's_sign": {"agree": 8, "disagree": 0}, "on_each_pair's_order": {"agree": 25, "disagree": 3}}, "HSE06+rVV10 against r²SCAN+rVV10": {"on_each_member's_sign": {"agree": 8, "disagree": 0}, "on_each_pair's_order": {"agree": 26, "disagree": 0, "too_close_to_tell": 2}, "mean_difference": -0.174, "mean_absolute_difference_as_percent_of_the_mean_size": 5.1, "mean_absolute_difference_in_changes_between_members_as_percent_of_their_mean_size": 9.8}, "rev-vdW-DF2 against r²SCAN+rVV10": {"on_each_member's_sign": {"agree": 8, "disagree": 0}, "on_each_pair's_order": {"agree": 26, "disagree": 0, "too_close_to_tell": 2}, "mean_difference": -0.179, "mean_absolute_difference_as_percent_of_the_mean_size": 5.3, "mean_absolute_difference_in_changes_between_members_as_percent_of_their_mean_size": 8.2}, "RPBE against r²SCAN+rVV10": {"on_each_member's_sign": {"agree": 8, "disagree": 0}, "on_each_pair's_order": {"agree": 25, "disagree": 1, "too_close_to_tell": 2}, "mean_difference": 0.045, "mean_absolute_difference_as_percent_of_the_mean_size": 5.9, "mean_absolute_difference_in_changes_between_members_as_percent_of_their_mean_size": 11.7}}}, {"quantity": "the atom's binding energy in the deepest minimum that was found at the opening with the sheet's atoms in their places, from the free atom (positive where it binds), in eV", "methods_and_checks": ["Plane-wave PAW DFT in our DFT code, on a neutral, free-standing sheet. r²SCAN+rVV10 (in TaS₂ and NbS₂, rev-vdW-DF2) relaxed the minima and paths, which the learned potential PET-MAD-S 1.6 proposed, and the other functionals are single points at its structures. The barriers are unchecked, as we found no measured one for a metal's passage through a known opening. Against related measurements, mostly on supported sheets or bulk crystals, r²SCAN+rVV10 missed two of our marks. Taking a top under the free atom's energy plus 0.3 eV as passable, it gave 4 of 5 reported outcomes (3 of them inferred with DFT's help), but not the only one that was blocked, Au at bilayer silica. For K on graphene it gave a binding 46% (0.46 eV) stronger, and a height just over 7% lower, than those on graphite, against marks of 25% and 7%. It met our marks on 6 bond lengths in graphene's holes (1.2% off on average; 4 are EXAFS fits of N-doped carbon powders) and on adatoms' sites and magnetism (5 of 6 right, but not Co's site). The search can miss a lower path or minimum. A second one, with other random starts and twice the effort, moved 5 of 58 random cases' barriers by over 0.1 eV: one down by 0.4 eV (53%), and four up by 8 to 14%. Another learned potential led DFT to a barrier over 0.1 eV lower in 2 of 27 (by 4 to 5%), and to such a deeper minimum in 1 of 28 (by 7% of its binding). Cells about twice as large moved 10 barriers by 0.05 eV on average (1.5% of their mean, but 45% of the smallest), and their binding energies by up to 7%, though the cases that depend most on the k-mesh weren't among them. In 4 cases VASP, on the same structures, differed by up to 0.02 eV in the barrier (at most 8%) and up to 0.13 eV in the binding energy (29% of that one)."], "members": [{"member": "O in place of one Se of the upper face", "r²SCAN+rVV10": 0.44, "HSE06+rVV10": 0.5, "rev-vdW-DF2": 0.47, "RPBE": -0.09}, {"member": "no defect", "r²SCAN+rVV10": 0.29, "HSE06+rVV10": 0.34, "rev-vdW-DF2": 0.33, "RPBE": -0.06}, {"member": "one Se vacancy in the upper face", "r²SCAN+rVV10": 2.84, "HSE06+rVV10": 3.38, "rev-vdW-DF2": 2.99, "RPBE": 1.92}, {"member": "one W vacancy", "r²SCAN+rVV10": 3.05, "HSE06+rVV10": 3.99, "rev-vdW-DF2": 3.1, "RPBE": 1.98}, {"member": "two Se vacancies, one in each face and as close as they can be", "r²SCAN+rVV10": 2.29, "HSE06+rVV10": 2.79, "rev-vdW-DF2": 2.47, "RPBE": 1.48}, {"member": "two neighbouring Se vacancies in the upper face", "r²SCAN+rVV10": 2.95, "HSE06+rVV10": 3.5, "rev-vdW-DF2": 3.09, "RPBE": 2.03}, {"member": "a vacancy of one W and three of its Se neighbours (cut from the upper face)", "r²SCAN+rVV10": 2.41, "HSE06+rVV10": 2.94, "rev-vdW-DF2": 2.62, "RPBE": 1.6}, {"member": "two neighbouring empty Se columns", "r²SCAN+rVV10": 2.8, "HSE06+rVV10": 3.34, "rev-vdW-DF2": 2.93, "RPBE": 1.91}, {"member": "a vacancy of one W and all its six Se neighbours", "r²SCAN+rVV10": 5.85, "HSE06+rVV10": 6.25, "rev-vdW-DF2": 6.07, "RPBE": 5.13}], "agreement": {"margin": 0.1, "all methods": {"on_each_member's_sign": {"agree": 7, "disagree": 0, "too_close_to_tell": 2}, "on_each_pair's_order": {"agree": 30, "disagree": 0, "too_close_to_tell": 6}}, "HSE06+rVV10 against r²SCAN+rVV10": {"on_each_member's_sign": {"agree": 9, "disagree": 0}, "on_each_pair's_order": {"agree": 34, "disagree": 0, "too_close_to_tell": 2}, "mean_difference": 0.457, "mean_absolute_difference_as_percent_of_the_mean_size": 17.9, "mean_absolute_difference_in_changes_between_members_as_percent_of_their_mean_size": 16.8}, "rev-vdW-DF2 against r²SCAN+rVV10": {"on_each_member's_sign": {"agree": 9, "disagree": 0}, "on_each_pair's_order": {"agree": 33, "disagree": 0, "too_close_to_tell": 3}, "mean_difference": 0.128, "mean_absolute_difference_as_percent_of_the_mean_size": 5.0, "mean_absolute_difference_in_changes_between_members_as_percent_of_their_mean_size": 4.9}, "RPBE against r²SCAN+rVV10": {"on_each_member's_sign": {"agree": 7, "disagree": 0, "too_close_to_tell": 2}, "on_each_pair's_order": {"agree": 31, "disagree": 0, "too_close_to_tell": 5}, "mean_difference": -0.78, "mean_absolute_difference_as_percent_of_the_mean_size": 30.6, "mean_absolute_difference_in_changes_between_members_as_percent_of_their_mean_size": 14.2}}}]}